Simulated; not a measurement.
{"formula": "TiFe6Ga", "space_group": "Cmmm", "property": "relaxed structure and formation energy", "method": {"name": "r²SCAN", "program": "dft", "known_error": "On magnetic metals in our tests, it missed measured formation enthalpies by 0.08 eV per atom and volumes by 2% on average. Its competing phases and elements may have used any of our builds. Put on one zero, their energies agreed within 0.13 meV per atom in nine of ten, but about one magnetic run in fifty ended in another state."}, "notes": ["A learned potential took the relaxation's first steps, and DFT finished it. No distortion of lower symmetry was looked for, except any that an order of spins or orbitals brings, so the crystal may be unstable against one.", "The hull is built from a list of measured and predicted phases of these elements, in the same method. Most of those were relaxed by a learned potential and then loosely by DFT, which in a few left the potential's cell as it was.", "In our tests the cohesive energies of 22 transition metals missed by 0.4 eV per atom on average, and a compound carries its elements' errors in proportion.", "The states at the Fermi level are averaged over about 0.1 eV.", "A label such as Fe1 counts that element's sites, in the structure's order.", "The formation energy is relative to ω-Ti (lower in r²SCAN than its usual form), ferromagnetic bcc Fe and α-Ga.", "r²SCAN puts the magnetic metals Cr, Fe and Co too low in energy beside many of their compounds, so one that has been made can seem unstable, most of all where that element is among its competing phases. In our tests, the formation energies of CoSb, Co₂P, Zr₂Co, HfCo₂, FeGe, FeSi and Cr₃Si lay about 0.1 to 0.2 eV per atom above measured ones, but those of Pt's alloys with Cr or Fe (CrPt₃, FePt, FePt₃ and Fe₃Pt) lay about as far below.", "r²SCAN can give a metal moments that are too large, or that the real one lacks, and can choose the wrong order."], "structure": {"cell": {"a": 5.908, "b": 8.187, "c": 4.1}, "sites": [["Ti", "2a", 0, 0, 0], ["Fe", "4e", 0.25, 0.25, 0], ["Fe", "4h", 0.2478, 0, 0.5], ["Fe", "4j", 0, 0.2543, 0.5], ["Ga", "2b", 0.5, 0, 0]], "relaxed_in": "r²SCAN", "before_relaxation": {"source": "a calculated one from the Alexandria database", "space_group": "Cmmm", "cell": {"a": 6.01, "b": 8.052, "c": 4.022}, "sites": [["Ti", "2a", 0, 0, 0], ["Fe", "4e", 0.25, 0.25, 0], ["Fe", "4h", 0.2464, 0, 0.5], ["Fe", "4j", 0, 0.2553, 0.5], ["Ga", "2b", 0.5, 0, 0]]}}, "values": {"formation_energy_eV_per_atom": -0.119, "energy_above_hull_meV_per_atom": 33, "cohesive_energy_eV_per_atom": 4.56, "band_gap_eV": 0.0, "states_at_fermi_level_per_eV_per_atom": 0.4, "unenhanced_sommerfeld_coefficient_mJ_per_K2_per_mol_of_atoms": 0.94, "density_g_per_cm3": 7.58, "volume_Å3_per_atom": 12.39, "magnetic_order": "ferrimagnetic", "kind_of_order_is_decided_in_this_method": true, "net_moment_μB_per_formula_unit": 13.42, "dimensions_of_bonding": 3, "is_polar": false, "nearest_neighbours_Å": {"Fe–Fe": 2.5, "Fe–Ga": 2.52, "Ti–Fe": 2.52}, "neighbours": {"Ti": "12 Fe (8 at 2.52 and 4 at 2.92 Å) and 2 Ga at 2.95 Å", "Fe1": "2 Ti at 2.52 Å, 2 Ga at 2.52 Å and 10 Fe (4 at 2.53, 4 at 2.90 and 2 at 2.95 Å)", "Fe2": "10 Fe (4 at 2.50 to 2.55 and 6 at 2.90 to 2.98 Å), 2 Ti at 2.52 Å and 2 Ga at 2.53 Å", "Fe3": "10 Fe (8 at 2.50 to 2.55 and 2 at 2.95 Å), 2 Ga at 2.87 Å and 2 Ti at 2.92 Å", "Ga": "12 Fe (4 at 2.52, 4 at 2.53 and 4 at 2.87 Å) and 2 Ti at 2.95 Å"}, "lowest_mixture_of_other_formulas": [{"formula": "Fe5Ga", "space_group": "C2/m", "share_of_atoms": 0.375, "formation_energy_eV_per_atom": -0.09, "structure_is_by_analogy": true}, {"formula": "Ti2Fe3Ga", "space_group": "P6_3/mmc", "share_of_atoms": 0.375, "formation_energy_eV_per_atom": -0.316, "structure_is_by_analogy": true}, {"formula": "Fe", "share_of_atoms": 0.25}], "energy_above_that_mixture_meV_per_atom": 33}, "notes_on_the_results": {"notes": ["Another structure of this formula, one built by analogy with a form of TiNi₆Ga, in space group P4/mmm, lies 35 meV per atom above the crystal."]}, "run_times": {"relaxation_and_ground_state": ["The learned potential PET-OMat, first guess at the structure, which DFT may not use (8 atoms): 8 s on 4 vCPUs (AMD EPYC).", "r²SCAN single point, 2 runs (8 atoms, spin-polarised): 26 s (90 k-points) and 56 s (480 k-points, light settings) on 4 vCPUs (AMD EPYC).", "r²SCAN relaxation, 2 runs (spin-polarised, 8 steps): 16 s (8 atoms, 420 k-points) and 47 s (16 atoms, 240 k-points) on 16 vCPUs (AMD EPYC).", "r²SCAN single point, 18 runs (8 atoms, light settings): from 10 s (480 k-points) to 56 s (480 k-points, spin-polarised) on 4 vCPUs (AMD EPYC), summing to 8.6 min.", "r²SCAN single point, 27 runs (spin-polarised): from 10 s (8 atoms, 480 k-points, light settings) to 34 s (16 atoms, 256 k-points, light settings) on 16 vCPUs (AMD EPYC), summing to 8.1 min.", "r²SCAN single point with band energies (8 atoms, 864 k-points, bands at 346 k-points, spin-polarised): 26 s on 16 vCPUs (AMD EPYC).", "Together these used 3.2 vCPU-hours."]}}